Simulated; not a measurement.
{"material": "amorphous Ga₁₇Se₈₃", "family": "selector and phase-change alloys", "design": {"base": "Se", "second": "Ga", "second_percent": 17, "third": null, "third_percent": 0, "fourth": null, "fourth_percent": 0}, "nominal_atomic_percent": {"Ga": 17.0, "Se": 83.0}, "method": "One cell of this glass. A learned potential (a NEP) made a melt of about 100 atoms at 1400 K. The DFT code then cooled it on r²SCAN+rVV10's own forces, from 1200 to 300 K at 14 K/ps under 0.3 GPa, at Γ, with large-core PAW datasets, a cutoff of 300 eV, a smearing of 0.15 eV, steps of 10 fs and a loose convergence of the electrons. It then relaxed the atoms and the volume at 0 K, with its usual datasets. One cell's values scatter about the glass's. The load was chosen to bring six trial glasses near their measured densities when a learned potential cooled them. So fast a quench leaves more disorder than a real glass has, and the composition may really crystallise or unmix. The DFT code calculated the cells in r²SCAN+rVV10 at Γ, without spin. A cell counts as relaxed if no force is over 0.15 eV/Å. A learned potential proposes how the ions follow a strain or a field, and directions in which it slides are pinned. That can leave one cell's modulus a fifth too high. The moduli are Voigt's averages, an upper bound. Neighbours are counted within 0.4 Å of the sum of their covalent radii but not across four-membered rings, and their means are over the atoms. The mean bond length averages each kind of bond's median. The formation energy is from the elements' crystals, in the same build and at the same cutoff but on their own k-meshes, with no correction. The electrons' responses are plain r²SCAN's. ε∞ and the Born charges are by perturbation theory, on a shifted 2×2×2 mesh. The spectrum is the DFT code's, of independent electrons on a 2×2×2 mesh, with the empty bands raised by HSE06's shift. Tauc's line is fitted where α is 100,000 to 400,000 per cm. The index is at 1550 nm, from that spectrum alone. The index leaves out the defects' absorption, below the Tauc gap or under 0.25 eV in r²SCAN. From that cut up to the foot of the range of Tauc's fit, or to 0.2 eV above the cut if that is higher, ε₂ is capped by a curve of Tauc's form, (1 − cut/E)², which is scaled to meet the spectrum there, so that ε₂ falls to zero with no step. That shape is a choice. The cut, and the share of ε₂ that the cap keeps, are the whole glass's. A nearly gapless cell's index can be a fifth from the others'. In plain r²SCAN this cell's gap is 1.18 eV at Γ, but 1.07 eV on the spectrum's mesh, so a gap at Γ overstates its band gap.", "check_against_measurements": "None of these values has been checked against measurements.", "atoms_in_the_cell": {"Ga": 16, "Se": 81}, "density_g_per_cm3": 4.363, "youngs_modulus_gpa": null, "mean_coordination": 2.536, "mean_bond_length_angstrom": 2.395, "formation_energy_ev_per_atom": -0.177, "static_dielectric_constant": 11.391, "refractive_index": 2.673, "tauc_gap_ev": 1.474, "bulk_modulus_gpa": null, "shear_modulus_gpa": null, "electronic_dielectric_constant": 7.227, "hse06_gap_between_levels_at_gamma_ev": 1.713, "failures": [], "structure_relaxed_by_dft": {"cubic_cell_side_angstrom": 14.194, "positions_angstrom": {"Ga": [[10.764, 1.791, 2.725], [11.647, 3.527, 8.28], [10.662, 5.066, 1.012], [4.818, 3.983, 13.295], [7.385, 1.923, 0.734], [8.436, 6.187, 4.334], [10.621, 0.868, 6.085], [6.355, 7.763, 14.037], [10.481, 10.493, 8.811], [9.829, 4.716, 11.676], [9.163, 13.116, 3.06], [12.284, 13.42, 9.294], [11.823, 7.035, 8.463], [6.404, 11.206, 9.188], [6.393, 5.202, 10.629], [8.665, 12.072, 6.392]], "Se": [[5.543, 5.446, 5.838], [9.516, 9.914, 12.402], [12.199, 13.277, 6.794], [1.73, 4.123, 3.211], [3.472, 9.888, 5.094], [3.464, 2.803, 4.1], [8.596, 12.165, 8.797], [11.201, 5.34, 6.92], [4.232, 10.302, 1.362], [7.159, 9.868, 12.877], [0.054, 11.596, 4.579], [4.726, 12.142, 14.139], [0.293, 13.934, 10.143], [0.767, 5.336, 5.038], [0.91, 7.423, 4.005], [3.246, 7.848, 3.981], [1.04, 13.953, 4.395], [2.792, 1.664, 8.123], [7.393, 10.525, 4.999], [7.121, 1.578, 11.46], [11.498, 2.792, 0.644], [4.422, 13.213, 5.651], [5.124, 4.432, 3.742], [9.791, 8.256, 9.081], [11.533, 2.65, 4.828], [10.256, 7.751, 4.647], [2.765, 5.194, 13.415], [8.542, 4.951, 9.745], [3.376, 11.253, 11.014], [1.079, 7.956, 7.714], [13.504, 2.183, 7.407], [8.403, 4.942, 2.082], [2.975, 5.03, 9.735], [3.732, 9.47, 7.373], [10.422, 6.35, 13.251], [0.171, 10.942, 13.282], [8.02, 7.736, 1.577], [4.786, 6.489, 9.443], [6.569, 7.458, 3.472], [6.668, 5.587, 13.043], [5.02, 1.215, 6.584], [14.132, 7.676, 0.426], [0.96, 10.657, 2.753], [8.39, 2.566, 2.847], [11.982, 6.009, 2.757], [13.028, 6.131, 10.389], [0.55, 1.963, 9.408], [6.438, 9.316, 10.685], [2.318, 13.834, 2.593], [7.817, 4.901, 6.231], [8.989, 8.817, 6.289], [5.076, 2.326, 0.749], [6.093, 9.415, 7.593], [12.1, 11.287, 10.289], [1.275, 3.555, 12.645], [8.485, 14.168, 5.212], [4.964, 13.101, 9.454], [8.706, 2.52, 12.925], [4.688, 13.307, 3.408], [13.106, 8.647, 7.208], [0.996, 2.019, 0.199], [10.277, 11.317, 14.102], [12.043, 3.957, 10.676], [11.363, 13.697, 2.612], [9.775, 1.903, 8.207], [9.444, 13.433, 13.523], [2.641, 3.937, 7.652], [1.27, 10.75, 10.054], [8.715, 10.793, 3.053], [5.227, 3.011, 11.02], [10.949, 11.151, 6.385], [6.457, 0.488, 8.259], [13.505, 11.499, 1.156], [1.16, 8.368, 10.032], [2.914, 12.778, 12.823], [12.333, 8.162, 1.902], [10.628, 0.771, 10.1], [4.076, 8.377, 0.023], [13.343, 8.832, 12.785], [13.817, 3.057, 1.756], [7.714, 13.639, 0.963]]}}, "notes_on_the_results": {"why_null": "Values of youngs_modulus_gpa, bulk_modulus_gpa and shear_modulus_gpa that aren't known to be sound are left out."}, "run_times": ["melt and quench on a learned NEP in LAMMPS, and an anneal on PET-MAD-S 1.6, of which only 4 hot melts are used here, 6 runs (97 to 104 atoms): 668 to 908 s each on 4 vCPUs (AMD EPYC, Intel Xeon).", "r²SCAN+rVV10 dynamics in the DFT code, for one of a quench's four stages, 16 runs (97 to 104 atoms): 187 to 260 s each on one H100.", "r²SCAN+rVV10 relaxation, 4 runs (97 to 104 atoms): 235 to 684 s each on 8 vCPUs (Intel Xeon).", "r²SCAN optical spectrum and HSE06 levels in the DFT code, 4 runs (97 to 104 atoms): 341 to 524 s each on 16 vCPUs (Intel Xeon).", "r²SCAN+rVV10 elastic constants in the DFT code, with the ions' moves proposed by the learned potential PET-MAD-S 1.6, 4 runs (97 to 104 atoms): 179 to 290 s each on 16 vCPUs (AMD EPYC).", "r²SCAN response to a field in the DFT code, 3 runs (97 to 103 atoms): 21 to 23 s each on one H100.", "r²SCAN+rVV10 force constants in the DFT code, along moves proposed by the learned potential PET-MAD-S 1.6, 3 runs (97 to 103 atoms): 133 to 192 s each on 16 vCPUs (AMD EPYC)."]}